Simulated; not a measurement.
{"formula": "NaBr", "space_group": "Fm-3m", "property": "the band gap as a Kohn–Sham gap plus an explicit derivative discontinuity", "method": {"name": "the GLLB-SC potential, starting from the crystal as relaxed in r²SCAN+rVV10", "program": "GPAW 26.7.0", "run_in": "GLLB-SC", "in_general": "Kuisma and colleagues' potential (2010) models exact exchange, and jumps when an electron is added. It runs self-consistently on the ground state's structure, in any antiferromagnetic order, without spin–orbit coupling. Against measured gaps (Tran and Blaha's list, 2017), at measured cells, ours err by 0.35 eV without bias for 29 common s–p semiconductors. They average 0.8 eV too high for 19 wide-gap insulators, and 0.9 too low for four copper(I) compounds. GPAW gives the levels and the discontinuity, and our own scripts find the band edges. Any check in JDFTx uses pseudopotentials from an atomic solver of our own, since it can't read GPAW's files."}, "values": {"band_gap_in_GLLB-SC_in_eV": 7.92, "excess_of_the_least_direct_gap_over_the_band_gap_in_GLLB-SC_in_eV": 0}, "structure": {"cell": {"a": 5.897}, "sites": [["Na", "4a", 0, 0, 0], ["Br", "4b", 0.5, 0.5, 0.5]], "relaxed_in": "r²SCAN+rVV10", "starting_structure": "a measured one from the Crystallography Open Database"}, "notes_on_the_results": {"notes": ["Band gap in GLLB-SC, by GPAW, on the structure that r²SCAN+rVV10 gave: 7.92 eV, direct, at Γ.", "The Kohn–Sham levels lie 5.42 eV apart, and the derivative discontinuity raises the empty ones by 2.50 eV.", "Band gap in r²SCAN+rVV10 itself, by our DFT code in the ground state: 4.99 eV, direct, at Γ."]}, "run_times": {"this_calculation": ["GPAW, GLLB-SC ground state and band-edge search (2 atoms, 6×6×6 k-mesh): 23 s on 16 vCPUs (AMD EPYC)."]}}